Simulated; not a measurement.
{"formula": "KCaHgCl5", "space_group": "C2/c", "property": "relaxed structure and formation energy", "method": {"name": "r²SCAN+rVV10", "program": "dft"}, "notes": ["A learned potential took the relaxation's first steps, and DFT finished it. No distortion of lower symmetry was looked for, except any that an order of spins or orbitals brings, so the crystal may be unstable against one.", "The values with spin–orbit coupling rest on a further run, with no atom moved. All the others leave it out.", "The hull is built from a list of measured and predicted phases of these elements, in the same method. Most of those were relaxed by a learned potential and then loosely by DFT, which in a few left the potential's cell as it was.", "A label such as Cl1 counts that element's sites, in the structure's order.", "The formation energy is relative to bcc K, fcc Ca, solid Hg and Cl₂ molecules.", "Our list of phases has no other structure of this formula, so none was compared.", "The gap of a halide in r²SCAN+rVV10 is typically 25 to 35% too narrow, by our tests."], "values": {"formation_energy_eV_per_atom": -1.914, "energy_above_hull_meV_per_atom": 52, "cohesive_energy_eV_per_atom": 3.22, "band_gap_eV": 3.44, "gap_is_direct": true, "least_direct_gap_eV": 3.44, "density_g_per_cm3": 3.2, "volume_Å3_per_atom": 29.68, "magnetic_order": "none", "formation_energy_with_spin_orbit_eV_per_atom": -1.913, "band_gap_with_spin_orbit_eV": 3.42, "least_direct_gap_with_spin_orbit_eV": 3.42, "dimensions_of_bonding": 3, "is_polar": false, "nearest_neighbours_Å": {"Hg–Cl": 2.49, "Ca–Cl": 2.65, "K–Cl": 3.09}, "neighbours": {"K": "9 Cl at 3.09 to 3.92 Å", "Ca": "6 Cl (2 at 2.65, 2 at 2.75 and 2 at 2.77 Å) [CaCl₆ octahedron, angles 82 to 98°]", "Hg": "4 Cl (2 at 2.49 and 2 at 2.53 Å) [HgCl₄ tetrahedron, angles 98 to 119°]", "Cl1": "2 Ca at 2.65 Å (134° apart) and 1 K at 3.09 Å", "Cl2": "1 Hg at 2.49 Å, 1 Ca at 2.75 Å and 2 K at 3.11 and 3.61 Å", "Cl3": "1 Hg at 2.53 Å, 1 Ca at 2.77 Å and 2 K at 3.26 and 3.92 Å"}, "lowest_mixture_of_other_formulas": [{"formula": "KCa2Cl5", "space_group": "P2_1/c", "share_of_atoms": 0.5, "formation_energy_eV_per_atom": -2.702, "structure_is_by_analogy": true}, {"formula": "KHg5Cl11", "space_group": "C2/m", "share_of_atoms": 0.266, "formation_energy_eV_per_atom": -1.026, "structure_is_from": "the Materials Project"}, {"formula": "KHgCl3", "space_group": "Pnma", "share_of_atoms": 0.234, "formation_energy_eV_per_atom": -1.458, "structure_is_by_analogy": true}], "energy_above_that_mixture_meV_per_atom": 52}, "structure": {"cell": {"a": 8.78, "b": 11.944, "c": 9.754, "beta": 111.78}, "sites": [["K", "4e", 0, 0.3451, 0.25], ["Ca", "4a", 0, 0, 0], ["Hg", "4e", 0, 0.6815, 0.25], ["Cl", "4e", 0, 0.086, 0.25], ["Cl", "8f", 0.1269, 0.2073, 0.6045], ["Cl", "8f", 0.1802, 0.4425, 0.9568]], "relaxed_in": "r²SCAN+rVV10", "before_relaxation": {"source": "a calculated one from the Alexandria database", "space_group": "C2/c", "cell": {"a": 9.108, "b": 12.311, "c": 10.041, "beta": 113.12}, "sites": [["K", "4e", 0, 0.3354, 0.25], ["Ca", "4a", 0, 0, 0], ["Hg", "4e", 0, 0.682, 0.25], ["Cl", "4e", 0, 0.0792, 0.25], ["Cl", "8f", 0.1184, 0.2062, 0.6052], ["Cl", "8f", 0.1819, 0.4492, 0.9417]]}}, "notes_on_the_results": {"notes": ["Through its 6 Cl, Ca shares corners with 2 Ca (Ca–Cl–Ca 134°) and 4 Hg. Through its 4 Cl, Hg shares corners with 4 Ca. That count leaves out K.", "No moments survive from a start with parallel spins.", "The band gap is direct, at Γ."], "on_the_method": {"known_error": "On compounds with a large volume per atom in our tests, it missed measured formation enthalpies by 0.06 eV per atom and volumes by 1.7% on average. Its competing phases and elements may have used any of our builds. Put on one zero, their energies agreed within 0.13 meV per atom in nine of ten, but about one magnetic run in fifty ended in another state."}}, "run_times": {"relaxation_and_ground_state": ["The learned potential PET-MAD, first guess at the structure, which DFT may not use (16 atoms): 9 s on 4 vCPUs (AMD EPYC).", "r²SCAN+rVV10 single point, 2 runs (16 atoms): 7 s (3×3×3 k-mesh, spin-polarised) and 16 s (100 k-points) on 16 vCPUs.", "r²SCAN+rVV10 single point (16 atoms, 16 k-points): 9 s on 4 vCPUs (Intel Xeon).", "r²SCAN+rVV10 relaxation (16 atoms, 3×3×3 k-mesh, 5 steps): 13 s on 16 vCPUs (Intel Xeon).", "r²SCAN+rVV10 single point with band energies (16 atoms, 3×3×3 k-mesh, bands at 55 k-points): 10 s on 16 vCPUs (AMD EPYC).", "r²SCAN+rVV10 single point with band energies (16 atoms, 3×3×3 k-mesh, bands at 5 k-points): 11 s on 4 vCPUs (Intel Xeon).", "r²SCAN+rVV10+SOC single point with band energies (16 atoms, 16 k-points, bands at 12 k-points): 20 s on 16 vCPUs (Intel Xeon).", "Together these used 20 vCPU-minutes."]}}